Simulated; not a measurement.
{"formula": "SrAu2In2", "space_group": "P4/nmm", "property": "orbital make-up of the electronic states", "method": {"name": "r²SCAN, with Löwdin's projections of the states", "program": "our DFT code", "known_error": "In our tests on 61 crystals, our DFT code and VASP agreed within 0.05 eV on a centre and 1 point on a share nine times in ten, but another choice of orbitals often changes a share by 10 to 60% of itself, and typically moves a centre by 0.1 eV, or by 0.3 for an early metal's d and 0.7 for a metal's p."}, "notes": ["Our DFT code projects the states on free atoms' orbitals, made orthogonal by Löwdin's method, and our own script averages over energy, so counts and shares are approximate.", "A shell's centre is the mean energy of the middle 80% of its filled states, over all its element's atoms, and its marks are the means around their 10% and 90% points. Its count includes its share of the bonds, so a formally empty shell has one too.", "Energies are from the Fermi level, and states are counted down to −12 eV, or −17 for In 5s and In 5p. A shell may have gaps between its marks, so its centre is a mean and needn't be a level. Weight in a distant band can pull a mark far out, and the centre too.", "Densities of states are of both spins, and are converged to about 5%, except beside narrow peaks and in dips. Those at the Fermi level are averaged over about 0.1 eV, so beside a steep edge they take in its tail.", "The rest of the states lies in shells that aren't named, such as most elements' outer s, or in no orbital, as between the atoms. Most metals' empty p shells aren't projected on, so their neighbours' counts and shares take in part of that weight.", "The empty d shell of Sr is projected on for the shares, and not for the counts.", "The d shell of Sr is wide enough to take in part of the neighbours' states, so its weight at the Fermi level can be too high.", "These states are calculated without spin–orbit coupling, which would split Au 5d and In 5p."], "values": {"filled_shells": {"Au 5d": {"electrons_per_atom": 9.7, "centre_eV": -4.82, "lower_mark_eV": -5.7, "upper_mark_eV": -3.8}, "In 5s": {"electrons_per_atom": 1.4, "centre_eV": -5.59, "lower_mark_eV": -8.3, "upper_mark_eV": -1.4}, "In 5p": {"electrons_per_atom": 2.5, "centre_eV": -2.78, "lower_mark_eV": -6.3, "upper_mark_eV": -0.3}}, "states_at_the_fermi_level_per_eV_per_atom": 0.43, "mean_states_per_eV_per_atom_in_ranges_from_the_fermi_level": {"−1.5 to 0 eV": 0.42, "−0.3 to 0 eV": 0.48, "0 to 0.3 eV": 0.41, "0 to 1.5 eV": 0.37}, "shares_at_the_fermi_level_percent": {"In 5p": 52, "Sr 4d": 24, "Au 5d": 8, "In 5s": 5, "the rest": 11}, "states_at_the_fermi_level_per_eV_per_atom_of_its_element": {"Sr 4d": 0.51, "Au 5d": 0.083, "In 5s": 0.055, "In 5p": 0.56}}, "structure": {"origin_choice": 2, "cell": {"a": 4.723, "c": 11.218}, "sites": [["Sr", "2c", 0.25, 0.25, 0.2424], ["Au", "2a", 0.75, 0.25, 0], ["Au", "2c", 0.25, 0.25, 0.634], ["In", "2b", 0.75, 0.25, 0.5], ["In", "2c", 0.25, 0.25, 0.8748]], "relaxed_in": "r²SCAN", "starting_structure": "a calculated one from the Alexandria database"}, "ground_state": {"method": "r²SCAN", "program": "our DFT code", "energy_above_hull_meV_per_atom": 25, "magnetic_order": "none"}, "notes_on_the_results": {"notes": ["Within 1.5 eV of the Fermi level the density of states, per eV and atom and averaged over about 0.1 eV, is highest (0.52) at −0.30 eV. Within 1.5 eV of the Fermi level it is lowest (0.33) at +1.05 eV.", "The remaining notes are on the crystal's structure and ground state.", "The crystal lies 25 meV per atom above another structure of this formula, a measured one (COD 4308152) in space group Pnma."]}, "run_times": {"this_property": ["Our DFT code, r²SCAN single point with density of states, 2 runs (10 atoms, 256 k-points, 1,176-point k-mesh for the density of states): 15 to 16 s each on 16 vCPUs (AMD EPYC).", "Of these, the runs added for the analysis of the shells (methods run: r²SCAN) used 4.3 vCPU-minutes.", "Of these, the runs added for the analysis of the Fermi level (methods run: r²SCAN) used 4.0 vCPU-minutes.", "A calculation may also rest on runs that weren't added for it."]}}